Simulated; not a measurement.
{"formula": "Cu2Au2Sn", "space_group": "P4/mbm", "property": "relaxed structure and formation energy", "method": {"name": "r²SCAN", "program": "dft", "known_error": "On alloys and other crystals with few anions or none in our tests, it missed measured formation enthalpies by 0.05 eV per atom and volumes by 1.5% on average. Its competing phases and elements may have used any of our builds. Put on one zero, their energies agreed within 0.13 meV per atom in nine of ten, but about one magnetic run in fifty ended in another state."}, "notes": ["A learned potential took the relaxation's first steps, and DFT finished it. No distortion of lower symmetry was looked for, except any that an order of spins or orbitals brings, so the crystal may be unstable against one.", "The values with spin–orbit coupling rest on a further run, with no atom moved. All the others leave it out.", "The hull is built from a list of measured and predicted phases of these elements, in the same method. Most of those were relaxed by a learned potential and then loosely by DFT, which in a few left the potential's cell as it was.", "In our tests the cohesive energies of 22 transition metals missed by 0.4 eV per atom on average, and a compound carries its elements' errors in proportion.", "The states at the Fermi level are averaged over about 0.1 eV.", "The formation energy is relative to fcc Cu, fcc Au and grey Sn.", "Our list of phases has no other structure of this formula, so none was compared.", "r²SCAN puts grey tin, the reference for Sn, about 0.1 eV per atom too far below white tin, the metal (against the real difference in Mehl et al., arXiv:2010.07168). So a metal's formation energy can be about 0.1 eV too high for each Sn atom, as our fit to measured intermetallics also finds, with a wide scatter. That changes its energy above the hull only where elemental Sn is a competing phase."], "values": {"formation_energy_eV_per_atom": 0.019, "energy_above_hull_meV_per_atom": 99, "cohesive_energy_eV_per_atom": 3.56, "band_gap_eV": 0.0, "states_at_fermi_level_per_eV_per_atom": 0.29, "unenhanced_sommerfeld_coefficient_mJ_per_K2_per_mol_of_atoms": 0.69, "density_g_per_cm3": 12.69, "volume_Å3_per_atom": 16.74, "magnetic_order": "none", "formation_energy_with_spin_orbit_eV_per_atom": 0.013, "band_gap_with_spin_orbit_eV": 0.0, "states_at_fermi_level_with_spin_orbit_per_eV_per_atom": 0.3, "dimensions_of_bonding": 3, "is_polar": false, "nearest_neighbours_Å": {"Cu–Au": 2.63, "Au–Sn": 2.87}, "neighbours": {"Cu": "6 Au (2 at 2.63 and 4 at 2.67 Å), 2 Cu at 3.05 Å and 4 Sn at 3.18 Å", "Au": "6 Cu (2 at 2.63 and 4 at 2.67 Å), 2 Sn at 2.87 Å and 3 Au (1 at 2.91 and 2 at 3.05 Å)", "Sn": "4 Au at 2.87 Å, 2 Sn at 3.05 Å and 8 Cu at 3.18 Å"}, "lowest_mixture_of_other_formulas": [{"formula": "Cu3Au", "space_group": "Pm-3m", "share_of_atoms": 0.4, "formation_energy_eV_per_atom": -0.041, "structure_is_from": "the Materials Project"}, {"formula": "AuSn", "space_group": "P6_3/mmc", "share_of_atoms": 0.4, "formation_energy_eV_per_atom": -0.13, "structure_is_from": "the Materials Project"}, {"formula": "CuAu", "space_group": "P4/mmm", "share_of_atoms": 0.2, "formation_energy_eV_per_atom": -0.055, "structure_is_from": "the Materials Project"}], "energy_above_that_mixture_meV_per_atom": 99}, "structure": {"cell": {"a": 7.413, "c": 3.046}, "sites": [["Cu", "4g", 0.1571, 0.6571, 0], ["Au", "4h", 0.3613, 0.8613, 0.5], ["Sn", "2b", 0, 0, 0.5]], "relaxed_in": "r²SCAN", "before_relaxation": {"source": "a calculated one from the Alexandria database", "space_group": "P4/mbm", "cell": {"a": 7.513, "c": 3.078}, "sites": [["Cu", "4g", 0.1593, 0.6593, 0], ["Au", "4h", 0.3627, 0.8627, 0.5], ["Sn", "2b", 0, 0, 0.5]]}}, "notes_on_the_results": {"notes": ["No lower state came from starting with parallel spins."]}, "run_times": {"relaxation_and_ground_state": ["The learned potential PET-MAD, first guess at the structure, which DFT may not use (10 atoms): 11 s on 4 vCPUs (AMD EPYC).", "r²SCAN single point, 5 runs (10 atoms): from 14 s (192 k-points, light settings) to 33 s (500 k-points) on 4 vCPUs (Intel Xeon), summing to 1.7 min.", "r²SCAN relaxation (10 atoms, 216 k-points, 6 steps): 42 s on 4 vCPUs (Intel Xeon).", "r²SCAN relaxation (10 atoms, 500 k-points, 7 steps): 35 s on 16 vCPUs (Intel Xeon).", "r²SCAN single point with band energies (10 atoms, 256 k-points, bands at 158 k-points): 13 s on 16 vCPUs (Intel Xeon).", "r²SCAN single point with density of states (10 atoms, 108 k-points, 864-point k-mesh for the density of states): 25 s on 4 vCPUs (Intel Xeon).", "r²SCAN+SOC single point with density of states (10 atoms, 108 k-points, 864-point k-mesh for the density of states): 46 s on 16 vCPUs (Intel Xeon).", "Together these used 37 vCPU-minutes."]}}